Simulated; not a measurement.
{"formula": "ZrPtGe", "space_group": "F-43m", "property": "elastic stiffness", "method": {"name": "r²SCAN, from the stresses under strains of about 1% with the atoms relaxed, at 0 K", "program": "dft", "known_error": "In our tests of r²SCAN on semiconductors and insulators without moments, the bulk modulus was typically 6% from the measured one (167 crystals), and the shear modulus 4%, mostly too high (57)."}, "notes": ["The constants are the independent ones, in Voigt's notation.", "The first three moduli are a polycrystal's, as Hill's means of Reuss's and Voigt's bounds, and they give the sound speeds and the Debye temperature. The hydrostatic bulk modulus is a single crystal's, in the limit of zero pressure. The minimum conductivity is Cahill's estimate of what vibrations alone would carry in the same solid fully disordered, at high temperature, and isn't the crystal's.", "An elastically stable crystal can still have unstable vibrations.", "The values leave out spin–orbit coupling.", "The remaining notes are on the crystal's structure and ground state.", "In an intermetallic compound, boride, carbide or silicide of a transition metal, the gap in r²SCAN can be too wide as well as too narrow.", "With spin–orbit coupling a gap in r²SCAN is usually too narrow, so it needn't be nearer the real one than the gap without."], "structure": {"cell": {"a": 6.17}, "sites": [["Zr", "4a", 0, 0, 0], ["Pt", "4c", 0.25, 0.25, 0.25], ["Ge", "4b", 0.5, 0.5, 0.5]], "relaxed_in": "r²SCAN", "starting_structure": "a calculated one from the Alexandria database"}, "values": {"bulk_modulus_GPa": 157, "shear_modulus_GPa": 66.6, "young_modulus_GPa": 175, "poisson_ratio": 0.31, "elastically_stable": true, "elastic_constants_GPa": {"C11": 224, "C12": 124, "C44": 80.3}, "density_g_per_cm3": 10.2, "hydrostatic_bulk_modulus_GPa": 157, "bulk_modulus_bounds_GPa": [157, 157], "shear_modulus_bounds_GPa": [64.8, 68.3], "universal_anisotropy_index": 0.27, "bulk_over_shear_modulus": 2.36, "young_moduli_along_x_y_z_GPa": [136, 136, 136], "linear_compressibilities_along_x_y_z_per_TPa": [2.12, 2.12, 2.12], "longitudinal_sound_speed_km_per_s": 4.92, "transverse_sound_speed_km_per_s": 2.56, "mean_sound_speed_km_per_s": 2.87, "debye_temperature_K": 317, "minimum_lattice_thermal_conductivity_W_per_m_K": 0.77}, "ground_state": {"method": "r²SCAN", "program": "dft", "energy_above_hull_meV_per_atom": 0, "magnetic_order": "none"}, "run_times": {"this_property": ["r²SCAN relaxation in a fixed cell for the elastic constants, 2 runs (3 atoms, 7×7×7 k-mesh, 3 steps): 11 to 12 s each on 4 vCPUs (AMD EPYC)."]}}